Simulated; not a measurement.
{"formula": "Tl2ReF7", "space_group": "C2/c", "property": "Bader charges", "method": {"name": "r²SCAN, with Bader's analysis of the density", "program": "our DFT code", "known_error": "In our tests on over 100 crystals, our DFT code's and VASP's mean charges of an element differed by 0.01 e in the median, and by about 0.3 e at most, in perchlorates, where our DFT code's match a calculation with all the electrons."}, "notes": ["A Bader charge is not an oxidation state: in a salt it's usually smaller, and in an alloy it also counts how the atoms share the space.", "Our own script averages the atoms' charges, and gives any maximum of the density on a bond between two like atoms of a non-metal or metalloid to those atoms.", "The values leave out spin–orbit coupling.", "The remaining notes are on the crystal's structure and ground state.", "With spin–orbit coupling a gap in r²SCAN is usually too narrow, so it needn't be nearer the real one than the gap without.", "The magnetic orders were compared without spin–orbit coupling, which is strong on Re, and can change which is lowest.", "r²SCAN can choose the wrong magnetic order, or give one to a crystal that really has none."], "caution": "The crystal's structure or ground state is in some doubt; see the notes after the results.", "structure": {"cell": {"a": 14.302, "b": 6.365, "c": 10.134, "beta": 134.69}, "sites": [["Tl", "8f", 0.1613, 0.1939, 0.2428], ["Re", "4e", 0, 0.711, 0.25], ["F", "4e", 0, 0.4048, 0.25], ["F", "8f", 0.079, 0.0386, 0.9097], ["F", "8f", 0.0882, 0.3006, 0.6669], ["F", "8f", 0.1628, 0.378, 0.9931]], "relaxed_in": "r²SCAN", "starting_structure": "a calculated one from the Alexandria database"}, "values": {"mean_charges_e": {"Tl": 0.92, "Re": 2.9, "F": -0.68}, "mean_basin_volumes_Å3": {"Tl": 28.7, "Re": 9.7, "F": 13.8}}, "ground_state": {"method": "r²SCAN", "program": "our DFT code", "energy_above_hull_meV_per_atom": 3, "magnetic_order": "ferromagnetic", "kind_of_order_is_decided_in_this_method": false}, "notes_on_the_results": {"notes": ["The remaining notes are on the crystal's structure and ground state.", "The magnetic order is undecided, since the lowest states are too close to rank with confidence.", "The gap depends on the order: in r²SCAN and on the same k-points, another state, with opposed spins and no net moment, has a gap that is 0.08 eV wider.", "Without a U, the gap in r²SCAN of a compound with moments on an open d shell can be several times too narrow."]}, "run_times": {"this_property": ["Our DFT code, r²SCAN single point with Bader charges (20 atoms, 144 k-points, spin-polarised): 31 s on 16 vCPUs (Intel Xeon)."]}}